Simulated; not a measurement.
{"formula": "CsAgO", "space_group": "I4/mmm", "property": "point defect", "of": {"defect": "Sr on Ag's site"}, "method": {"name": "r²SCAN+rVV10 supercell at one k-point, searched from several starting structures in PBEsol, corrected for its size, and set against HSE06's band edges", "program": "VASP 6.6.1, with our DFT code for the band edges and the permittivity, and pydefect 0.10.1 for the correction"}, "notes": ["Charges from +1 to −1 were calculated, in a supercell of 48 atoms whose images lie 11.8 Å apart. There, at one mean-value k-point, away from Γ, VASP relaxed nine defect structures with PBEsol, and then, with r²SCAN+rVV10, the best at each charge that the defect held. A relaxation stops, often at its first step in the second functional, once it is predicted to gain under 4 meV more in the first or 8 meV in the second, and that gain is counted. One that runs out of steps may have up to 50 meV left. The size correction (after Kumagai and Oba) uses a static permittivity of 6.4 to 7.0 by axis.", "O₂ is taken as no richer than at 1000 K and 1 bar, and all else is at 0 K.", "The remaining notes are on the crystal's structure and ground state.", "A measured crystal that otherwise matches it is reported with a distortion to a lower symmetry, which the calculated one lacks.", "r²SCAN+rVV10 puts Cu's and Ag's filled d levels too high, so such a compound's gap is typically 0.8 to 1.5 eV too narrow, and can close."], "caution": "Some of these results are doubtful; see the notes after them.", "values": {"host_band_gap_eV": 2.75, "stable_charges": [1, 0], "transition_levels": [{"charges": "+1/0", "above_valence_band_eV": 2.21, "below_conduction_band_eV": 0.53}], "formation_energy_with_fermi_level_at_valence_band_top_eV": {"+1": 1.15, "0": 3.36, "-1": 6.67}, "formation_energy_with_fermi_level_in_mid_gap_eV": 2.52, "growth_for_these_energies": {"favours_the_defect": "most", "chemical_potentials_from_elements_at_0_K_eV": {"Sr": -4.7, "Ag": 0.0}, "in_equilibrium_with": ["elemental Ag", "solid Cs₃AgO₂ (structure by analogy)", "solid SrO from the Materials Project"]}, "unpaired_electrons": {"+1": 0, "0": 1}, "capture_of_a_carrier": {"charge_before": 0, "captures": "hole", "zero_phonon_line_eV": 2.21, "relaxation_energy_eV": 0.29, "mean_phonon_energy_meV": 27, "huang_rhys_factor": null, "classical_barrier_to_nonradiative_capture_eV": 3.14, "emission_peak_if_radiative_eV": 1.92, "emission_width_at_300_K_eV": 0.3}}, "structure": {"cell": {"a": 10.131, "c": 6.129}, "sites": [["Cs", "8i", 0.3036, 0, 0], ["Ag", "8h", 0.3572, 0.3572, 0], ["O", "8j", 0.2144, 0.5, 0]], "relaxed_in": "r²SCAN+rVV10", "starting_structure": "a measured one from the Crystallography Open Database"}, "ground_state": {"method": "r²SCAN+rVV10", "program": "our DFT code", "energy_above_hull_meV_per_atom": 0, "magnetic_order": "none"}, "notes_on_the_results": {"notes": ["Aligned by the mean electrostatic potential, HSE06's valence-band top lies 0.71 eV below r²SCAN+rVV10's, and its conduction-band bottom 0.26 eV above r²SCAN+rVV10's, whose gap is 1.77 eV with the supercell's settings. Unless it is said below, a deep level stays put while those edges move, so its depth changes by that edge's shift.", "At a charge of +1, it has 2 O at 2.25 Å, where Ag had 2 O at 2.05 Å, and lies 0.9 Å off the site. At a charge of 0, with one unpaired electron, it has 2 O at 2.29 Å, where Ag had 2 O at 2.05 Å, and lies 0.8 Å off the site.", "At a charge of 0 the defect can capture a hole from the valence-band top, which frees 2.21 eV. The atoms then move, by 14.4 amu^½ Å in mass-weighted distance, and give 0.29 eV to phonons, so the emission peaks at 1.92 eV. Of that relaxation, 0.20 eV is the correction for the cell's size, mostly for the ions' polarisation beyond it. The motion and its forces are only those within the cell. By the forces that set off that motion, the phonons' mean energy is 27 meV, and so the Huang–Rhys factor is 11. That makes the band 0.21 eV wide at half its height in the cold, and 0.30 eV at 300 K. The two states' parabolas cross 3.1 eV up, which is the classical barrier to capture without light. Any error in HSE06's gap passes into these energies. Stiff modes rule the phonons' mean energy, and far softer ones the atoms' motion, so that Huang–Rhys factor can't be trusted. In our tests in GaN, this method's emission peaks were 0.15 to 0.9 eV too low.", "At a charge of −1 the extra electrons spread widely from each of the search's usual starting structures that settled in PBEsol, whose conduction band lies too low. So two distorted starting structures were relaxed again at a k-point where that band lies 0.71 eV higher. None gave a settled structure with those electrons localised in the gap. A DX centre isn't ruled out.", "At a charge of −1, where it isn't stable, the last carriers may be the band's own, which only so small a cell holds near the defect. Only the nearest neighbours are listed, so longer bonds may be left out. HSE06 often makes so wide a gap too narrow, by a few tenths of an eV or, in the widest, by over 2 eV, so levels may lie further from one edge or both than is given, and one just inside the true gap may be missed. The edges' error also passes into the formation energies of charged states, and of those with a shallow or localised carrier.", "The remaining notes are on the crystal's structure and ground state.", "The crystal's relaxation began in space group I4/m with 12 atoms in the primitive cell, and ended within 0.03 Å of the higher symmetry of space group I4/mmm.", "Learned potentials relaxed some other structures of this formula and put them higher, and DFT didn't calculate them, so one may still be lower."], "on_the_method": {"known_error": "Twenty donors' levels were 0.15 eV from measured ones on average, but the seven deeper than 0.1 eV were 0.4 off and the worst 1.4; formation energies were 0.5 eV off for Schottky and Frenkel pairs, nearly all in halides, and a like calculation of neutral oxygen vacancies was 0.8 eV off."}}, "run_times": {"this_property": ["Our DFT code, r²SCAN single point, 2 runs (12 atoms): 8 s (32 k-points) and 17 s (160 k-points) on 4 vCPUs (AMD EPYC).", "Our DFT code, r²SCAN single point with band energies, 2 runs (12 atoms, 32 k-points): 7 s (bands at 3 k-points) and 16 s (bands at 34 k-points) on 4 vCPUs (AMD EPYC).", "Our DFT code, HSE06 single point (12 atoms, 45 k-points): 41 s on 16 vCPUs (AMD EPYC).", "Our DFT code, r²SCAN single point with band energies (12 atoms, 81 k-points, bands at 4 k-points): 13 s on 4 vCPUs (AMD EPYC).", "Our DFT code, r²SCAN DFPT Γ-point phonons, permittivity and Born charges with their ground state (12 atoms, 45 k-points, further k-points of its own for the field's response): 34 s on 16 vCPUs (AMD EPYC).", "pydefect, finite-size charge corrections, 10 runs: 2 to 3 s each on 4 vCPUs (Intel Xeon), summing to 21 s.", "Its runs, timed or not, include those on the perfect crystal, and any on an element, but not those behind its hull of competing phases."]}}